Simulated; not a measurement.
{"formula": "TiFeSb", "space_group": "F-43m", "property": "relaxed structure and formation energy", "method": {"name": "r²SCAN", "program": "dft", "known_error": "On magnetic metals in our tests, it missed measured formation enthalpies by 0.08 eV per atom and volumes by 2% on average."}, "notes": ["A learned potential took the relaxation's first steps, and DFT finished it. No distortion of lower symmetry was looked for, except any that an order of spins or orbitals brings, so the crystal may be unstable against one.", "The values with spin–orbit coupling rest on a further run, with no atom moved and the spins started along c. All the others leave it out.", "The hull is built from a list of measured and predicted phases of these elements, in the same method. Most of those were relaxed by a learned potential and then loosely by DFT, which in a few left the potential's cell as it was.", "In our tests the cohesive energies of 22 transition metals missed by 0.4 eV per atom on average, and a compound carries its elements' errors in proportion.", "The states at the Fermi level are averaged over about 0.1 eV.", "The formation energy is relative to ω-Ti (lower in r²SCAN than its usual form), ferromagnetic bcc Fe and rhombohedral Sb.", "r²SCAN puts the magnetic metals Cr, Fe and Co too low in energy beside many of their compounds, so one that has been made can seem unstable, most of all where that element is among its competing phases. In our tests, the formation energies of CoSb, Co₂P, Zr₂Co, HfCo₂, FeGe, FeSi and Cr₃Si lay about 0.1 to 0.2 eV per atom above measured ones, but those of Pt's alloys with Cr or Fe (CrPt₃, FePt, FePt₃ and Fe₃Pt) lay about as far below.", "r²SCAN can give a metal moments that are too large, or that the real one lacks, and can choose the wrong order."], "structure": {"cell": {"a": 5.997}, "sites": [["Ti", "4a", 0, 0, 0], ["Fe", "4c", 0.25, 0.25, 0.25], ["Sb", "4b", 0.5, 0.5, 0.5]], "relaxed_in": "r²SCAN", "before_relaxation": {"source": "a calculated one from the Materials Project", "space_group": "F-43m", "cell": {"a": 5.997}, "sites": [["Ti", "4a", 0, 0, 0], ["Fe", "4c", 0.25, 0.25, 0.25], ["Sb", "4b", 0.5, 0.5, 0.5]]}}, "values": {"formation_energy_eV_per_atom": -0.356, "energy_above_hull_meV_per_atom": 22, "cohesive_energy_eV_per_atom": 4.32, "band_gap_eV": 0.0, "states_at_fermi_level_per_eV_per_atom": 0.4, "unenhanced_sommerfeld_coefficient_mJ_per_K2_per_mol_of_atoms": 0.95, "density_g_per_cm3": 6.94, "volume_Å3_per_atom": 17.98, "magnetic_order": "ferrimagnetic", "kind_of_order_is_decided_in_this_method": true, "net_moment_μB_per_formula_unit": 0.98, "formation_energy_with_spin_orbit_eV_per_atom": -0.354, "band_gap_with_spin_orbit_eV": 0.0, "states_at_fermi_level_with_spin_orbit_per_eV_per_atom": 0.4, "dimensions_of_bonding": 3, "is_polar": false, "nearest_neighbours_Å": {"Fe–Sb": 2.6, "Ti–Fe": 2.6}, "neighbours": {"Ti": "4 Fe at 2.60 Å and 6 Sb at 3.00 Å", "Fe": "4 Ti at 2.60 Å and 4 Sb at 2.60 Å", "Sb": "4 Fe at 2.60 Å and 6 Ti at 3.00 Å"}, "lowest_mixture_of_other_formulas": [{"formula": "TiSb", "space_group": "P6_3/mmc", "share_of_atoms": 0.667, "formation_energy_eV_per_atom": -0.567, "structure_is_from": "the Materials Project"}, {"formula": "Fe", "share_of_atoms": 0.333}], "energy_above_that_mixture_meV_per_atom": 22}, "notes_on_the_results": {"notes": ["Learned potentials relaxed some other structures of this formula and put them higher, and DFT didn't calculate them. The nearest is in space group Pnma, and is estimated to lie about 95 meV per atom higher.", "The relaxed crystal is itself among the listed phases, one from the Materials Project, and the Materials Project or the COD lists a sample in its space group."]}, "run_times": {"relaxation_and_ground_state": ["r²SCAN single point, 16 runs: from 2 s (3 atoms, 9×9×9 k-mesh, light settings) to 70 s (12 atoms, 256 k-points, spin-polarised, light settings) on 4 vCPUs (AMD EPYC), summing to 4.8 min.", "r²SCAN relaxation (3 atoms, 9×9×9 k-mesh, spin-polarised, 4 steps): 30 s on 4 vCPUs (AMD EPYC).", "r²SCAN relaxation (3 atoms, 16×16×16 k-mesh, spin-polarised, 3 steps): 42 s on 16 vCPUs (AMD EPYC).", "r²SCAN single point with band energies, 4 runs (3 atoms, 16×16×16 k-mesh, spin-polarised): from 33 s (bands at 12 k-points) to 45 s (bands at 145 k-points) on 4 vCPUs (AMD EPYC), summing to 2.5 min.", "r²SCAN single point with density of states (3 atoms, 14×14×14 k-mesh, spin-polarised): 27 s on 4 vCPUs (AMD EPYC).", "r²SCAN+SOC single point with density of states (3 atoms, 14×14×14 k-mesh): 82 s on 16 vCPUs (Intel Xeon).", "Together these used 66 vCPU-minutes."]}}